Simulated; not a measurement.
{"formula": "SrGaBi2", "space_group": "P4/nmm", "property": "optical response and colour of a metal", "method": {"name": "r²SCAN+rVV10", "program": "dft", "known_error": "In our tests on 21 metals, its reflectance near 633 nm missed the measured one by 4 percentage points in the median, but by 19 to 28 in copper, TiN and AuAl₂, and in an earlier test by 38 in VN."}, "notes": ["The spectrum is that of independent particles, without local fields or spin–orbit coupling. The free electrons' damping isn't calculated, but taken as 0.1 eV. The transitions between bands are smeared by 0.1 eV, and their lifetimes, which would smooth peaks and dips, are left out.", "A reflectance is a flat surface's at normal incidence, and the colour is that of its mirror reflection in daylight. They and ε are means over polarisations. The film is free-standing and has that mean ε, and the sunlight is AM1.5G. The sphere is far smaller than the wavelength, and a value for a range is a mean over photon energy.", "The lowest plasmon is taken as the first energy at which ε₁ rises through zero with an ε₂ under 2, or under 5 if that zero is sharp. The strongest peak of energy loss can lie far higher. Over 8 eV ε₁ often grazes zero, so the plasmon can be many eV wide, and another zero could have counted. Its energy hasn't been tested against measurement."], "structure": {"origin_choice": 2, "cell": {"a": 4.803, "c": 10.501}, "sites": [["Sr", "2c", 0.25, 0.25, 0.2576], ["Ga", "2a", 0.75, 0.25, 0], ["Bi", "2b", 0.75, 0.25, 0.5], ["Bi", "2c", 0.25, 0.25, 0.8453]], "relaxed_in": "r²SCAN+rVV10", "starting_structure": "a calculated one from the Alexandria database"}, "values": {"unscreened_plasma_energy_of_free_electrons_eV": 5.46, "least_unscreened_plasma_energy_over_polarisations_eV": 0.56, "polarisation_of_plasmon_and_onset": "across c", "lowest_plasmon_eV": 11.98, "interband_onset_eV": null, "reflectance_percent": {"450 nm": 59, "550 nm": 56, "633 nm": 52, "650 nm": 51}, "permittivity_at_633_nm": {"ε1": 12, "ε2": 22}, "interband_ε2": {"0.5 eV": 16, "0.75 eV": 9.9, "1 eV": 9.1, "1.25 eV": 8.4, "1.5 eV": 8.1, "2 eV": 23, "3 eV": 16, "5 eV": 7.5}, "colour_CIELAB": {"L*": 79, "a*": -1, "b*": -3, "C*": 3}, "sunlight_absorbed_by_an_opaque_piece_percent": 42, "daylight_through_a_10_nm_film_percent": 19, "width_of_hyperbolic_range_eV": 0.72, "absorption_of_a_small_sphere_in_water_um2_per_um3": {"400 to 700 nm": 11, "700 to 1350 nm": 6.5}, "mean_interband_ε2_from_800_to_2500_nm": 9.7}, "ground_state": {"method": "r²SCAN+rVV10", "program": "dft", "energy_above_hull_meV_per_atom": 90, "magnetic_order": "none"}, "notes_on_the_results": {"notes": ["The free electrons' plasma energy is 5.46 eV (6.7 across c and 0.6 along c). The plasmon is given for light polarised across c, where the crystal conducts best. That polarisation's ε₁ first rises through zero at 1.54 eV, but with an ε₂ of 11 that is too damped to count as a plasmon. The lowest zero that is sharp, or has little loss, is the plasmon at 11.98 eV.", "Up to 8 eV, the mean ε₂ of the transitions between bands has a local peak of 25 at 2.1 eV. For light polarised across c, the ε₂ of the transitions between bands is already over 1 at 0.3 eV, the lowest energy that is looked at, so no onset is given. A clear window, in which it stays under 1 just above the plasmon, is looked for only where the plasmon lies under 5 eV.", "At 633 nm, depending on the polarisation, it reflects 54% across c and 50% along c, a contrast of 4 points.", "Between 0.5 and 5 eV, a small sphere of it in water absorbs with its most prominent peak at 1.45 eV, where its cross-section for each volume is 11 μm² per μm³ and ε is −3.6 + 10i for the polarisation that absorbs most. By 5 eV that cross-section has risen further, to 76. The sphere's plasmon needs ε₁ near −3.5 and a small ε₂.", "From 0.3 eV, the lowest energy that is looked at, to 1.02 eV the crystal is hyperbolic: ε₁ is negative for one polarisation and positive for another, and in both larger in size than ε₂. The loss matters least at 0.42 eV, where ε is −245 + 85i across c and 30 + 11i along c. Its upper end is set by the positive ε₁, and just beyond it ε is 14 + 14i along c. The next widest such range is from 1.11 to 1.31 eV."]}, "run_times": {"this_property": ["r²SCAN+rVV10 single point with independent-particle optics (8 atoms, 256 k-points, 128-point k-mesh for the optics, 132 bands, k·p interpolation between the k-points): 47 s on 4 vCPUs (AMD EPYC)."]}}